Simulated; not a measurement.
{"formula": "Gd2MgGe2", "space_group": "P4/mbm", "property": "Bader charges", "method": {"name": "r²SCAN, with Bader's analysis of the density", "program": "our DFT code", "known_error": "In our tests on over 100 crystals, our DFT code's and VASP's mean charges of an element differed by 0.01 e in the median, and by about 0.3 e at most, in perchlorates, where our DFT code's match a calculation with all the electrons."}, "notes": ["A Bader charge is not an oxidation state: in a salt it's usually smaller, and in an alloy it also counts how the atoms share the space.", "Our own script averages the atoms' charges, and gives any maximum of the density on a bond between two like atoms of a non-metal or metalloid to those atoms.", "Electrons between the atoms, as in an electride, count as an atom's unless the density has a maximum there.", "The remaining notes are on the crystal's structure and ground state.", "r²SCAN can choose the wrong magnetic order in a metal."], "values": {"mean_charges_e": {"Gd": 1.34, "Mg": 1.02, "Ge": -1.85}, "mean_basin_volumes_Å3": {"Gd": 20.2, "Mg": 12.5, "Ge": 30.9}}, "structure": {"cell": {"a": 7.302, "c": 4.304}, "sites": [["Gd", "4g", 0.1773, 0.6773, 0], ["Mg", "2b", 0, 0, 0.5], ["Ge", "4h", 0.3777, 0.8777, 0.5]], "relaxed_in": "r²SCAN", "starting_structure": "a measured one from the Crystallography Open Database"}, "ground_state": {"method": "r²SCAN", "program": "our DFT code", "energy_above_hull_meV_per_atom": 0, "magnetic_order": "antiferromagnetic"}, "run_times": {"this_property": ["Our DFT code, r²SCAN single point with Bader charges (20 atoms, 192 k-points, spin-polarised): 70 s on 16 vCPUs (AMD EPYC)."]}}